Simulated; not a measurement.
{"formula": "ZrFe5Ga7", "space_group": "Imm2", "property": "magnetocrystalline anisotropy and orbital moments", "method": {"name": "r²SCAN with spin–orbit coupling, in the projected form, by second variation, summed by tetrahedra, without the spins' canting", "program": "dft", "known_error": "On 20 ferromagnetic metals in our tests, given their measured structures and orders, it had the measured easy direction for 16 and the anisotropy constant within a factor of two for 10, but another order can reverse its sign. r²SCAN has no unique form for spins that can tilt. On 60 random magnets with small cells, in the DFT code but with smearing, older PAW data and coarser k-meshes, the spin–orbit part in its multicollinear form, which we trust less, differed from the projected form's by a median of 21%, and had the other sign for 6."}, "notes": ["The anisotropy field is 2K/M, the magnetic hardness is √(K/μ₀M²), and the bound on the energy product is for a coercivity as large as that field.", "The anisotropy is for 0 K, and includes the dipolar energy. We haven't tested the orbital moments against measurements.", "An element's sites are numbered as they come in the structure.", "The remaining notes are on the crystal's structure and ground state.", "r²SCAN puts the magnetic metals Cr, Fe and Co too low in energy beside many of their compounds, so one that has been made can seem unstable, most of all where that element is among its competing phases.", "r²SCAN can give a metal moments that are too large, or that the real one lacks, and can choose the wrong order."], "structure": {"cell": {"a": 5.033, "b": 8.554, "c": 8.55}, "sites": [["Zr", "2a", 0, 0, 0], ["Fe", "2b", 0, 0.5, 0.2647], ["Fe", "8e", 0.2474, 0.2508, 0.7541], ["Ga", "2a", 0, 0, 0.3398], ["Ga", "2a", 0, 0, 0.672], ["Ga", "2b", 0, 0.5, 0.734], ["Ga", "4d", 0, 0.303, 0.4979], ["Ga", "4d", 0, 0.3369, 0.0106]], "relaxed_in": "r²SCAN", "starting_structure": "a calculated one from the Alexandria database"}, "values": {"anisotropy_constant_MJ_per_m3": 0.086, "anisotropy_energy_meV_per_magnetic_atom": 0.02, "easy_axis": "c", "hard_axis": "b", "direction_is_clear_of_the_k_point_error": true, "anisotropy_field_T": 0.3, "magnetic_hardness_parameter": 0.46, "bound_on_the_energy_product_kJ_per_m3": 100, "spin_magnetisation_T": 0.72, "orbital_moments_μB": {"spins along c": {"Zr": -0.013, "Fe1": 0.057, "Fe2": 0.061, "Ga1": -0.004, "Ga2": -0.004, "Ga3": -0.003, "Ga5": 0.001}, "spins along a": {"Zr": -0.016, "Fe1": 0.054, "Fe2": 0.065, "Ga1": -0.003, "Ga2": -0.002, "Ga3": -0.001, "Ga5": -0.002}}}, "ground_state": {"method": "r²SCAN", "program": "dft", "energy_above_hull_meV_per_atom": 20, "magnetic_order": "ferromagnetic"}, "notes_on_the_results": {"notes": ["Spin–orbit coupling is added to the collinear state by second variation. In r²SCAN the spin moments within atomic spheres are Zr −0.13, Fe1 2.70, Fe2 2.44, Ga1 −0.04, Ga2 −0.04, Ga3 −0.05, Ga4 −0.06, Ga5 −0.06 μB.", "The easiest direction is c. Spins along a cost 0.0199 meV per magnetic atom more, and along b, the hardest, 0.0917. The barrier between the first two is K = 0.086 MJ/m³, to within about 0.019 from the k-points and how they are summed.", "In meV per magnetic atom, the energy along a less that along c is made of +0.073 from spin–orbit coupling in second variation with smearing, −0.001 from removing the smearing and −0.052 from the dipolar fields between the atoms (without a sample's shape). Half the change in each element's spin–orbit energy is Zr −0.021, Fe +0.114, Ga −0.024. That splits what two elements cause together equally between them, and would add up to the first part if second order were exact.", "Orbital moments are means over a site's atoms, projected on orthogonalised (Löwdin) atomic orbitals, in second variation, and positive where parallel to the atom's spin.", "The dipolar part is summed over the spin density of the run without spin–orbit coupling. It leaves out each atom's field on itself, taking an atom to be all the points that lie nearest to it. With touching spheres as the atoms, it would be −0.051 meV per magnetic atom, in place of −0.052.", "In its projected form, r²SCAN sees the spin density only along the direction that is being tested, so a tilt of the spins away from that direction has no exchange field. Symmetry lets the spins cant when they lie along some of these directions. The projected form leaves out the energy of that canting, which can exceed the whole anisotropy, and reverse its sign.", "The finest k-mesh has 8,748 points. The directions' energies are summed on it by tetrahedra, which have no smearing but converge more slowly with the k-mesh. The density, the spin and orbital moments and the elements' shares have a Gaussian smearing of 0.1 eV. The PAW data and the cutoff, of 561 eV, are the defaults of the DFT code."]}, "run_times": {"this_property": ["r²SCAN single point (13 atoms, 324 k-points, spin-polarised): 75 s on 8 vCPUs (Intel Xeon).", "NumPy and SciPy, dipolar sum over the spin density: 8 s on 8 vCPUs (Intel Xeon).", "r²SCAN single point with force-theorem magnetic anisotropy, continued from the converged state, 2 runs (13 atoms, 324 k-points, spin-polarised): 10 min (2,592-point k-mesh for the non-self-consistent bands) and 26 min (8,748-point k-mesh for the non-self-consistent bands) on 8 vCPUs (Intel Xeon).", "Together these used 4.9 vCPU-hours."]}}